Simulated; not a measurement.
{"formula": "FeSi4P4", "space_group": "P1", "property": "orbital make-up of the electronic states", "method": {"name": "r²SCAN, with Löwdin's projections of the states", "program": "our DFT code", "known_error": "In our tests on 61 crystals, our DFT code and VASP agreed within 0.05 eV on a centre and 1 point on a share nine times in ten, but another choice of orbitals often changes a share by 10 to 60% of itself, and typically moves a centre by 0.1 eV, or by 0.3 for an early metal's d and 0.7 for a metal's p."}, "notes": ["Our DFT code projects the states on free atoms' orbitals, made orthogonal by Löwdin's method, and our own script averages over energy, so counts and shares are approximate.", "A shell's centre is the mean energy of the middle 80% of its filled states, over all its element's atoms, and its marks are the means around their 10% and 90% points. Its count includes its share of the bonds, so a formally empty shell has one too.", "Energies are from the valence-band top, and states are counted down to −12 eV, or −17 for Si 3p and P 3p. A shell may have gaps between its marks, so its centre is a mean and needn't be a level. Weight in a distant band can pull a mark far out, and the centre too.", "The shares of the highest filled and the lowest empty state are means over any states that are degenerate with them. Those within 0.3 eV can differ, since a flatter band nearby can outweigh that state.", "The rest of the states lies in shells that aren't named, such as most elements' outer s, or in no orbital, as between the atoms. Most metals' empty p shells aren't projected on, so their neighbours' counts and shares take in part of that weight.", "The remaining notes are on the crystal's structure and ground state.", "The gap in r²SCAN is typically 20 to 30% too narrow, by our tests."], "values": {"filled_shells": {"Fe 3d": {"electrons_per_atom": 7.2, "centre_eV": -1.23, "lower_mark_eV": -3.4, "upper_mark_eV": -0.2}, "Si 3p": {"electrons_per_atom": 2.5, "centre_eV": null, "lower_mark_eV": null, "upper_mark_eV": -1.1}, "P 3p": {"electrons_per_atom": 3.6, "centre_eV": -4.02, "lower_mark_eV": -8.3, "upper_mark_eV": -1.3}}, "shares_within_0.3_eV_of_the_valence_band_top_percent": {"Fe 3d": 69, "P 3p": 15, "Si 3p": 10, "the rest": 6}, "shares_within_0.3_eV_of_the_conduction_band_bottom_percent": {"Fe 3d": 33, "Si 3p": 28, "P 3p": 11, "the rest": 27}, "shares_of_the_highest_filled_state_percent": {"Fe 3d": 75, "P 3p": 15, "Si 3p": 6, "the rest": 5}, "shares_of_the_lowest_empty_state_percent": {"Fe 3d": 38, "Si 3p": 24, "P 3p": 8, "the rest": 30}}, "structure": {"cell": {"a": 4.873, "b": 5.545, "c": 6.06, "alpha": 85.34, "beta": 68.37, "gamma": 70.38}, "sites": [["Fe", "1a", 0, 0, 0], ["Si", "1a", 0.2385, 0.3382, 0.4311], ["Si", "1a", 0.3459, 0.5999, 0.8853], ["Si", "1a", 0.681, 0.7771, 0.2165], ["Si", "1a", 0.8474, 0.9715, 0.6973], ["P", "1a", 0.1568, 0.0113, 0.3091], ["P", "1a", 0.3296, 0.2194, 0.7687], ["P", "1a", 0.6341, 0.3998, 0.1177], ["P", "1a", 0.7638, 0.6423, 0.5646]], "relaxed_in": "r²SCAN", "starting_structure": "a calculated one from the Materials Project"}, "ground_state": {"method": "r²SCAN", "program": "our DFT code", "energy_above_hull_meV_per_atom": 0, "magnetic_order": "none"}, "notes_on_the_results": {"notes": ["Part of Si 3p lies far down, among the s bands, which pull its lower mark down to −11.6 eV, and can pull its centre too, which comes out at −4.53 eV, so neither is given as a value."]}, "run_times": {"this_property": ["Our DFT code, r²SCAN single point with density of states (9 atoms, 150 k-points, 1,430-point k-mesh for the density of states): 18 s on 16 vCPUs (AMD EPYC)."]}}